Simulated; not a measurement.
{"series": "Ru in elemental metals, on the host's site", "what_changes": "the host", "about": "These values are gathered from the members' own records, and the series may have further members that aren't given here. A pair of members is compared in the methods that have both. The methods disagree on it if two put it in opposite orders, each by more than any stated margin, and it's otherwise too close to tell if one is within that margin. Signs are counted likewise. A percentage is null where the mean size is within the margin. Agreement between methods doesn't show that they're right.", "quantities": [{"quantity": "the solution energy from the guest's element, with the replaced atom going to its own pure element, in eV", "methods_and_checks": [{"for": ["Al", "Ti", "Cu", "Zr", "Nb", "Mo", "Rh", "Ag", "Hf", "Ta", "β-Ta", "W", "β-W", "Re", "Os", "Ir", "Au"], "about": "Calculated in the DFT code at 0 K, at r²SCAN's structures, which began from a learned potential's search. The other methods are single points. These solution energies haven't been checked against measurements."}, {"for": ["V", "Co", "fcc Co", "Ni", "Pd", "Pt"], "about": "The other methods are single points. These solution energies haven't been checked against measurements."}], "members": [{"member": "Al", "r²SCAN": -1.75, "PBEsol": -1.49, "RPBE": -1.54, "optB86b-vdW": -1.47}, {"member": "Ti", "r²SCAN": -0.47, "PBEsol": -0.38, "RPBE": -0.39, "optB86b-vdW": -0.43}, {"member": "V"}, {"member": "Co"}, {"member": "fcc Co"}, {"member": "Ni"}, {"member": "Cu", "r²SCAN": 1.04, "PBEsol": 1.09, "RPBE": 1.02, "optB86b-vdW": 1.04}, {"member": "Zr", "r²SCAN": 0.17, "PBEsol": 0.22, "RPBE": 0.12, "optB86b-vdW": 0.15}, {"member": "Nb", "r²SCAN": -1.1, "PBEsol": -0.97, "RPBE": -0.97, "optB86b-vdW": -0.98}, {"member": "Mo", "r²SCAN": 0.62, "PBEsol": 0.63, "RPBE": 0.59, "optB86b-vdW": 0.59}, {"member": "Rh", "r²SCAN": 0.04, "PBEsol": 0.04, "RPBE": 0.06, "optB86b-vdW": 0.05}, {"member": "Pd"}, {"member": "Ag", "r²SCAN": 1.9, "PBEsol": 1.91, "RPBE": 2.0, "optB86b-vdW": 1.94}, {"member": "Hf", "r²SCAN": 0.1, "PBEsol": 0.15, "RPBE": 0.08, "optB86b-vdW": 0.08}, {"member": "Ta", "r²SCAN": -1.27, "PBEsol": -1.05, "RPBE": -1.11, "optB86b-vdW": -1.07}, {"member": "β-Ta", "r²SCAN": -1.08, "PBEsol": -0.95, "RPBE": -0.99, "optB86b-vdW": -0.95}, {"member": "W", "r²SCAN": 0.87, "PBEsol": 0.86, "RPBE": 0.81, "optB86b-vdW": 0.84}, {"member": "β-W", "r²SCAN": -0.02, "PBEsol": -0.04, "RPBE": -0.02, "optB86b-vdW": -0.01}, {"member": "Re", "r²SCAN": -0.23, "PBEsol": -0.21, "RPBE": -0.2, "optB86b-vdW": -0.2}, {"member": "Os", "r²SCAN": -0.03, "PBEsol": -0.04, "RPBE": -0.03, "optB86b-vdW": -0.03}, {"member": "Ir", "r²SCAN": -0.19, "PBEsol": -0.2, "RPBE": -0.17, "optB86b-vdW": -0.18}, {"member": "Pt"}, {"member": "Au", "r²SCAN": 1.36, "PBEsol": 1.34, "RPBE": 1.4, "optB86b-vdW": 1.34}]}, {"quantity": "the migration barrier of the guest and a vacancy as a pair, along the easiest direction, in eV", "methods_and_checks": [{"for": ["Al", "Ti", "Cu", "Zr", "Nb", "Mo", "Rh", "Ag", "Hf", "Ta", "W", "β-W", "Re", "Os", "Ir", "Au"], "about": "Calculated in the DFT code at 0 K, at r²SCAN's structures, which began from a learned potential's search. The other methods are single points. In metals, solutes' activation energies by vacancies were on average 6% off the measured ones, and their differences 74%. That misses our mark for the differences."}, {"for": ["V", "Co", "fcc Co", "Ni", "Pd", "Pt"], "about": "The other methods are single points. In metals, solutes' activation energies by vacancies were on average 6% off the measured ones, and their differences 74%. That misses our mark for the differences."}], "members": [{"member": "Al", "r²SCAN": 2.12, "PBEsol": 1.95, "RPBE": 1.8, "optB86b-vdW": 1.84}, {"member": "Ti", "note": "Its own record lists a doubt.", "r²SCAN": 0.74, "PBEsol": 0.7, "RPBE": 0.65, "optB86b-vdW": 0.67}, {"member": "V"}, {"member": "Co"}, {"member": "fcc Co"}, {"member": "Ni"}, {"member": "Cu", "r²SCAN": 1.22, "PBEsol": 1.29, "RPBE": 1.17, "optB86b-vdW": 1.19}, {"member": "Zr", "r²SCAN": 0.9, "PBEsol": 0.96, "RPBE": 0.76, "optB86b-vdW": 0.91}, {"member": "Nb", "r²SCAN": 1.78, "PBEsol": 1.74, "RPBE": 1.59, "optB86b-vdW": 1.68}, {"member": "Mo", "r²SCAN": 1.28, "PBEsol": 1.14, "RPBE": 1.12, "optB86b-vdW": 1.09}, {"member": "Rh", "r²SCAN": 2.08, "PBEsol": 2.38, "RPBE": 2.01, "optB86b-vdW": 2.2}, {"member": "Pd"}, {"member": "Ag", "r²SCAN": 1.08, "PBEsol": 1.41, "RPBE": 1.1, "optB86b-vdW": 1.31}, {"member": "Hf", "r²SCAN": 0.86, "PBEsol": 0.84, "RPBE": 0.73, "optB86b-vdW": 0.81}, {"member": "Ta", "r²SCAN": 1.99, "PBEsol": 1.9, "RPBE": 1.77, "optB86b-vdW": 1.83}, {"member": "W", "r²SCAN": 1.79, "PBEsol": 1.67, "RPBE": 1.6, "optB86b-vdW": 1.64}, {"member": "β-W", "r²SCAN": 3.24, "PBEsol": 3.04, "RPBE": 3.0, "optB86b-vdW": 2.96}, {"member": "Re", "r²SCAN": 1.93, "PBEsol": 2.01, "RPBE": 1.79, "optB86b-vdW": 1.91}, {"member": "Os", "r²SCAN": 3.22, "PBEsol": 3.26, "RPBE": 3.0, "optB86b-vdW": 3.09}, {"member": "Ir", "r²SCAN": 2.69, "PBEsol": 2.92, "RPBE": 2.58, "optB86b-vdW": 2.73}, {"member": "Pt"}, {"member": "Au", "r²SCAN": 1.11, "PBEsol": 1.63, "RPBE": 1.25, "optB86b-vdW": 1.48}]}, {"quantity": "the activation energy with equilibrium vacancies, in eV", "methods_and_checks": [{"for": ["Al", "Ti", "Cu", "Zr", "Nb", "Mo", "Rh", "Ag", "Hf", "Ta", "W", "β-W", "Re", "Os", "Ir", "Au"], "about": "Calculated in the DFT code at 0 K, at r²SCAN's structures, which began from a learned potential's search. The other methods are single points. In metals, solutes' activation energies by vacancies were on average 6% off the measured ones, and their differences 74%. That misses our mark for the differences."}, {"for": ["V", "Co", "fcc Co", "Ni", "Pd", "Pt"], "about": "The other methods are single points. In metals, solutes' activation energies by vacancies were on average 6% off the measured ones, and their differences 74%. That misses our mark for the differences."}], "members": [{"member": "Al", "r²SCAN": 2.86, "PBEsol": 2.68, "RPBE": 2.4, "optB86b-vdW": 2.42}, {"member": "Ti", "note": "Its own record lists a doubt.", "r²SCAN": 2.8, "PBEsol": 2.65, "RPBE": 2.53, "optB86b-vdW": 2.6}, {"member": "V"}, {"member": "Co"}, {"member": "fcc Co"}, {"member": "Ni"}, {"member": "Cu", "r²SCAN": 2.37, "PBEsol": 2.54, "RPBE": 2.12, "optB86b-vdW": 2.32}, {"member": "Zr", "r²SCAN": 2.94, "PBEsol": 2.83, "RPBE": 2.62, "optB86b-vdW": 2.79}, {"member": "Nb", "r²SCAN": 4.34, "PBEsol": 4.39, "RPBE": 4.0, "optB86b-vdW": 4.27}, {"member": "Mo", "r²SCAN": 3.95, "PBEsol": 3.73, "RPBE": 3.51, "optB86b-vdW": 3.61}, {"member": "Rh", "r²SCAN": 3.93, "PBEsol": 4.55, "RPBE": 3.76, "optB86b-vdW": 4.24}, {"member": "Pd"}, {"member": "Ag", "r²SCAN": 1.91, "PBEsol": 2.35, "RPBE": 1.72, "optB86b-vdW": 2.22}, {"member": "Hf", "r²SCAN": 3.21, "PBEsol": 3.04, "RPBE": 2.85, "optB86b-vdW": 2.98}, {"member": "Ta", "r²SCAN": 4.88, "PBEsol": 4.9, "RPBE": 4.46, "optB86b-vdW": 4.75}, {"member": "W", "r²SCAN": 4.88, "PBEsol": 4.58, "RPBE": 4.35, "optB86b-vdW": 4.43}, {"member": "β-W", "r²SCAN": 6.78, "PBEsol": 6.63, "RPBE": 6.28, "optB86b-vdW": 6.4}, {"member": "Re", "r²SCAN": 5.15, "PBEsol": 5.47, "RPBE": 4.89, "optB86b-vdW": 5.21}, {"member": "Os", "r²SCAN": 6.45, "PBEsol": 6.71, "RPBE": 6.04, "optB86b-vdW": 6.36}, {"member": "Ir", "r²SCAN": 4.38, "PBEsol": 4.81, "RPBE": 4.08, "optB86b-vdW": 4.51}, {"member": "Pt"}, {"member": "Au", "r²SCAN": 1.53, "PBEsol": 2.26, "RPBE": 1.5, "optB86b-vdW": 2.07}]}, {"quantity": "the binding energy of the lowest pair of the guest and a vacancy, positive where they attract, in eV", "methods_and_checks": [{"for": ["Al", "Ti", "Cu", "Zr", "Nb", "Mo", "Rh", "Ag", "Hf", "Ta", "W", "β-W", "Re", "Os", "Ir", "Au"], "about": "Calculated in the DFT code at 0 K, at r²SCAN's structures, which began from a learned potential's search. The other methods are single points. In metals, solutes' activation energies by vacancies were on average 6% off the measured ones, and their differences 74%. That misses our mark for the differences."}, {"for": ["V", "Co", "fcc Co", "Ni", "Pd", "Pt"], "about": "The other methods are single points. In metals, solutes' activation energies by vacancies were on average 6% off the measured ones, and their differences 74%. That misses our mark for the differences."}], "members": [{"member": "Al", "r²SCAN": -0.01, "PBEsol": -0.04, "RPBE": -0.06, "optB86b-vdW": -0.06}, {"member": "Ti", "note": "Its own record lists a doubt.", "r²SCAN": 0.28, "PBEsol": 0.27, "RPBE": 0.21, "optB86b-vdW": 0.25}, {"member": "V"}, {"member": "Co"}, {"member": "fcc Co"}, {"member": "Ni"}, {"member": "Cu", "r²SCAN": 0.01, "PBEsol": 0.0, "RPBE": 0.01, "optB86b-vdW": 0.01}, {"member": "Zr", "r²SCAN": 0.25, "PBEsol": 0.31, "RPBE": 0.19, "optB86b-vdW": 0.28}, {"member": "Nb", "r²SCAN": 0.23, "PBEsol": 0.21, "RPBE": 0.21, "optB86b-vdW": 0.21}, {"member": "Mo", "r²SCAN": 0.45, "PBEsol": 0.39, "RPBE": 0.4, "optB86b-vdW": 0.38}, {"member": "Rh", "r²SCAN": 0.0, "PBEsol": 0.0, "RPBE": 0.0, "optB86b-vdW": 0.0}, {"member": "Pd"}, {"member": "Ag", "r²SCAN": 0.01, "PBEsol": 0.04, "RPBE": 0.01, "optB86b-vdW": 0.04}, {"member": "Hf", "r²SCAN": 0.17, "PBEsol": 0.15, "RPBE": 0.13, "optB86b-vdW": 0.14}, {"member": "Ta", "r²SCAN": 0.27, "PBEsol": 0.27, "RPBE": 0.26, "optB86b-vdW": 0.26}, {"member": "W", "r²SCAN": 0.52, "PBEsol": 0.5, "RPBE": 0.48, "optB86b-vdW": 0.49}, {"member": "β-W", "r²SCAN": 0.22, "PBEsol": 0.16, "RPBE": 0.19, "optB86b-vdW": 0.17}, {"member": "Re", "r²SCAN": 0.03, "PBEsol": 0.03, "RPBE": 0.03, "optB86b-vdW": 0.03}, {"member": "Os", "r²SCAN": 0.04, "PBEsol": 0.04, "RPBE": 0.04, "optB86b-vdW": 0.04}, {"member": "Ir", "r²SCAN": -0.04, "PBEsol": -0.05, "RPBE": -0.03, "optB86b-vdW": -0.03}, {"member": "Pt"}, {"member": "Au", "r²SCAN": 0.0, "PBEsol": 0.03, "RPBE": 0.04, "optB86b-vdW": 0.03}]}]}